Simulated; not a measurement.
{"title": "Selective deposition: Ru(tmm)(CO)₃ [tricarbonyl(trimethylenemethane)ruthenium] on a layer of the inhibitor MeSO₃H [methanesulfonic acid] on bare Ru(0001)", "layer": {"each_molecule_binds_by": "MeSO₃H → CH₃SO₃* + ½ H₂", "molecules_in_the_full_cell": 9, "molecules_per_nm2": 5.7, "note": "The layer is taken as given here, whether or not it would form and last at a process's temperature."}, "notation": "A star marks what is bound to the surface, and an inhibitor's group is written as its formula in square brackets.", "series": [{"series": "Selective deposition: Ru(tmm)(CO)₃ [tricarbonyl(trimethylenemethane)ruthenium] on a layer of MeSO₃H [methanesulfonic acid] on each surface", "what_changes": "the surface"}, {"series": "Selective deposition: each precursor on a layer of MeSO₃H [methanesulfonic acid] on bare Ru(0001)", "what_changes": "the precursor"}, {"series": "Selective deposition: Ru(tmm)(CO)₃ [tricarbonyl(trimethylenemethane)ruthenium] on a layer of each inhibitor on bare Ru(0001)", "what_changes": "the inhibitor"}], "method": {"slab": "The slab was cut from the bulk crystal, with 4 atomic layers. The lowest 2 are held at the bulk's places. Its pattern was then repeated in a wider cell. Learned potentials proposed the layer's packing. For this record DFT relaxed all but the 50 held atoms of the slab's 172 (Ru₁₀₀C₉H₂₇S₉O₂₇), in a periodic cell of 13.49 by 13.49 Å at 120° (1.57 nm²) that is 30 Å high. Those atoms and that height are the full layer's.", "dft": "Plane-wave PAW DFT, with a cutoff of 540 eV (around which the plane waves fade out), a 2×2 mesh of k-points shifted from Γ by 0.5 and 0.5 of a step, Gaussian smearing of 0.2 eV and a dipole correction. Each gas is one molecule in a box, at the same cutoff. Structures were converged on r²SCAN+rVV10's own forces, to 0.05 eV/Å, or at worst 0.1, unless a doubt says otherwise, by our optimiser, in which a learned potential only chooses the next point. Each energy is then a single point with a search for lower electronic states, magnetic ones included. The values in optB88-vdW and rev-vdW-DF2 are such single points on r²SCAN+rVV10's structures, and not those methods' own minima or saddles.", "search": "The structures were proposed by the potential PET-MAD (PET-MAD-S 1.6, learned from r²SCAN without spin), with D3(BJ) added. For binding, the whole precursor was dropped on the layer from up to 30 starts, and the lowest were briefly annealed with the layer. A reaction's own start counts as bound too, unless the potential's way in to it has a hump that would hinder it. A lower start behind such a hump is noted, or listed as a reaction if it binds by over 1.8 eV. Each search's energies count from the lowest, in DFT, of a few forms of the layer alone, among them any lower one that it had itself made. These reactions were searched, unless a note says otherwise: up to three sorts with the face itself, at the roomiest places that the layer leaves, and the likeliest of a few sorts of attack on the inhibitor. For each, the precursor was lowered into the layer from up to 30 starts, held with its bonds half made, and annealed. The lowest structures were climbed to saddles, or scanned along those bonds. Where the top was low, the precursor was also drawn back out by stages, to look for a higher point on its way in. DFT then converged the best path's top and its products, but didn't follow the path between them. A saddle has a negative curvature in DFT along the reacting bonds, and may have soft unstable motions besides. Where none was reached, the top is a structure that springs held, without the springs' energy, which can lie above or below the true saddle. Where the way in has a top too, the values are for the one whose free energy at 500 K is estimated to be higher, and each rate takes whichever is higher by its own method and temperature. One search or more was repeated with springs that keep the face's reacting atoms or the attacked inhibitor in place, as its first path had strayed. That can also bar a real path, such as one that pulls an atom out of the face. A second learned potential also annealed some of the best structures, and its structure is used where DFT found that clearly lower. A lower pose or path, or another reaction altogether, may exist.", "states": "All of these are r²SCAN+rVV10's, unless a key names another method. An atom's number is its place in the cell, and a bonded neighbour is any atom within about 1.3 times the sum of the covalent radii, which at a saddle can be a mere contact. Energies count from the surface before the step, with any arriving gas far away. The dipole is the whole cell's, and is positive where its positive end is on top. The room above a site is the mean distance to the inhibitors' nearest heavy atom from points 1.5, 3 and 4.5 Å above it, each counted up to 6 Å. Positions are those of the precursor and the atoms that hold it, with the vacuum along +z.", "rates": "Rates are by transition-state theory, from each named method's energies on r²SCAN+rVV10's structures, with a value for each temperature. The spread is the range of the methods' logarithms. rev-vdW-DF2 and optB88-vdW are close kin, so their agreement shows little. Gases are ideal, with their translation, rigid rotation, symmetry number and spin. Estimated vibrations come from a rule of ours, which turns a gas's rigid motions into soft vibrations and is fitted to calculated ones, so their prefactors are only typical ones. On 919 calculated states, most of them outside that fit, it misses the free energy's thermal part by 12% on average (about 13-fold in a rate at 280 °C), and by far more with bulky ligands, so it's shifted to match a like calculated state where there is one. For a bulky precursor that is bonded or reacting on an insulator's layer, that shift instead comes from fits of ours to how tightly its structure is held, made on about 4,000 calculated states. With each face left out in turn, they miss those states' thermal part by 5% on average (about threefold in a rate at 250 °C). They're less sure in the most crowded states, and at a top that is no saddle. On a conductor's layer the same fits are used, and are less sure, since they were made on insulators. They're corrected there by half of their mean miss on the clean face, for that precursor or else for others. Every site is taken to cover 0.2 nm², to match the calculated one, to ignore its neighbours and to trap each molecule that strikes it while it's empty. Desorption follows from that by detailed balance. “At once” marks a constant over kT/h, about 10¹³ s⁻¹, where this theory fails and no spread is given. A reaction's rate is how fast an unreacted site is converted for good, if that were its only reaction. A product can fall back until its by-product leaves, or until a further step uses it up, which is assumed to take a second. Only the time that a site spends unreacted is counted, so a rate can exceed that step's. An H atom that splits off an arriving molecule on a metal is assumed not to return. The rate includes the wait for a molecule, so it can't exceed the collisions, and methods that all reach that limit may still differ on the barrier. Tunnelling, other conformers and a weakly bound molecule's free gliding are left out, so the spread isn't the whole error. These are single steps on an ideal face, and not rates of growth."}, "known_errors": ["This method's transition states missed our check against measurements: r²SCAN+rVV10 put 18 of 19, mostly of small molecules on silicon and metals, lower against the gas than experiments do, and was off by 0.38 eV on average (76% of their mean size, or 3.7 decades in a rate at 250 °C), and rev-vdW-DF2 by 0.30 eV (59%). A second check judged r²SCAN+rVV10's mean errors by pass marks that we fixed beforehand. Its measurements are mostly of small molecules, and its desorptions mostly of weakly bound ones, near 200 K. The 55 free-energy barriers to desorption from metals were 22% off, mostly too high, which passes, but is no better than guessing one value for all (rev-vdW-DF2 was 30% off, mostly too low, and misses). Without Au and Ag r²SCAN+rVV10's error is 32%, which would miss. The 31 on bare oxides and graphite were 18% off, which passes (rev-vdW-DF2 was 29% off, and misses). The 20 prefactors of desorption were 1.5 decades off, mostly too high, which only just passes, but is no better than guessing one value for all. The 16 free-energy barriers to a first reaction on metals were 26% off, mostly too low, which misses (rev-vdW-DF2 was 26% off, mostly too low, and misses). The 14 free-energy barriers to a layer's decomposition on metals were 51% off, mostly too high, which misses, and is no better than guessing one value for all (rev-vdW-DF2 was 50% off, and misses). The worst was four times too high, in a perfect layer that left its fragments no free site, and 3 more layers gave no value. The 10 chances that a precursor reacts at a collision were 4.2 decades off, too high in 8, which misses, and is no better than guessing one value for all (rev-vdW-DF2 was 4.0 decades off, too high in 8, and misses). About half of those references are our estimates from the dose that saturates a face, whereas the calculation is for its best site. The 12 chances that H₂ or CH₄ reacts at a collision with a metal were 1.6 decades off, too high in 12, which passes (rev-vdW-DF2 was 1.0 decades off, too high in 10, and passes). The 43 full layers' densities were 27% off, which misses. On metals the outcome was right for 42 of 43 molecules that react on heating, and 18 of 27 that leave whole, which misses. Another 5 of its slowest cases hadn't ended. No rate was checked for a precursor of Mo, Ru or Hf, on a native oxide, or for any precursor on a layer.", "The layer is one packing in a small periodic cell, on an ideal slab, and a missing molecule repeats in every cell. A real layer has a range of gaps, and boundaries and dirt, and can spread aside to make room. A co-reactant can also change it, as by hydrolysing a silane's remaining ligands. So these numbers don't say whether a real film grows. No barrier in a layer has been checked against a measurement.", "Forty cases on layers were searched again, from another seed and with twice the effort. In r²SCAN+rVV10, 76 bound states moved by 0.06 eV on average (5% of the binding), and three were lower by 0.2 to 0.9 eV. 126 reactions' tops moved by 0.15 eV (13% of their mean distance from the gas's level): 12 were lower by 0.2 to 1.3 eV, and 14 higher by 0.2 to 1.0. So the fastest rate at 250 °C moved over a hundredfold on 17 of 75 faces. Both searches share their potentials and their rules for sites, and can miss the same path.", "Outside the rates, energies are electronic ones, extrapolated to no smearing, with no zero-point, thermal or entropy terms and no spin–orbit coupling. They hold for this slab and coverage, and the slab's size wasn't varied for this case.", "These are calculated steps on ideal slabs, and no forecast of whether or where a film grows, even where the methods agree. A rule that we built on such steps called 22 of 50 published cases of selective deposition rightly (44%), where always saying “no selectivity” gets 25."], "on_the_full_layer": {"the_layer_alone": {"room_above_the_roomiest_site_Å": 1.1, "work_function_eV": 2.64, "dipole_e_Å": 2.1}, "binding": {"value": {"quantity": "adsorption energy of the whole precursor, which is negative where it binds", "eV": {"r²SCAN+rVV10": -0.41, "optB88-vdW": -0.52, "rev-vdW-DF2": -0.32}, "agreement": "The slab's 3 methods with dispersion agree on the sign, and span 0.20 eV, or 49% of r²SCAN+rVV10's value."}, "held_by": "no bond or hydrogen bond, going by distances", "shortest_distances_Å": {"its C to an inhibitor's H": 2.66}, "height_of_its_Ru_above_the_undisturbed_layer's_highest_heavy_atom_Å": 3.3, "bader_charge_of_the_bound_molecule_e": 0.0}, "reactions": [{"sort": "scission of its Ru–CO bond", "equation": "Ru(tmm)(CO)₃ → Ru(tmm)(CO)₂* + CO*"}, {"sort": "scission of one of its C–H bonds", "equation": "Ru(tmm)(CO)₃ → C₇H₅O₃Ru* + H*, by C–H scission", "outcome": "DFT converged a saddle, which in the learned potential leads from the whole precursor to the products.", "doubts": ["Its way in between the inhibitors wasn't followed all the way from the gas, and may have a higher point.", "Some of these results are doubtful; see the notes after them."], "values": [{"quantity": "energy of the saddle, from the layer and the gas apart", "eV": {"r²SCAN+rVV10": 2.49, "optB88-vdW": 2.16, "rev-vdW-DF2": 2.34}, "agreement": "The slab's 3 methods with dispersion agree on the sign, and span 0.33 eV, or 13% of r²SCAN+rVV10's value."}, {"quantity": "barrier, from the bound precursor to the saddle", "eV": {"r²SCAN+rVV10": 2.9, "optB88-vdW": 2.69, "rev-vdW-DF2": 2.67}, "agreement": "The slab's 3 methods with dispersion span 0.23 eV, or 8% of r²SCAN+rVV10's value."}, {"quantity": "that top less the same reaction's on the clean face, each from its own reactants apart, in its own cell and at its own best site, which needn't be the same one", "eV": {"r²SCAN+rVV10": 6.4, "optB88-vdW": 5.06, "rev-vdW-DF2": 5.61}, "agreement": "The slab's 3 methods with dispersion agree on the sign, and span 1.34 eV, or 21% of r²SCAN+rVV10's value."}, {"quantity": "reaction energy with all the products on the surface, from the layer and the gas apart", "eV": {"r²SCAN+rVV10": 2.22, "optB88-vdW": 1.93, "rev-vdW-DF2": 2.12}, "agreement": "The slab's 3 methods with dispersion agree on the sign, and span 0.29 eV, or 13% of r²SCAN+rVV10's value."}], "states": [{"state": "the reaction's top", "energy_eV": 2.49, "lengths_Å": {"C174–H179": 1.54, "H179–Ru77": 1.96, "C174–Ru81": 2.08}, "height_of_its_Ru_above_the_undisturbed_layer's_highest_heavy_atom_Å": 0.1, "bonded_neighbours_Å": {"Ru77": "H179 1.96, O119 2.25, 9 Ru at 2.58 to 2.77", "Ru81": "H179 1.66, C174 2.08, 9 Ru at 2.63 to 2.77", "C174": "H178 1.08, C175 1.41, Ru81 2.08", "H179": "Ru81 1.66, Ru77 1.96"}, "bader_charges_e": {"Ru77": 0.18, "Ru81": 0.17, "C174": -0.26, "H179": -0.03}, "work_function_eV": 4.69, "dipole_e_Å": 0.32}, {"state": "the products on the surface", "energy_eV": 2.22, "lengths_Å": {"C174–H179": 2.13, "H179–Ru77": 1.8, "C174–Ru81": 2.03}, "height_of_its_Ru_above_the_undisturbed_layer's_highest_heavy_atom_Å": 0.0, "bonded_neighbours_Å": {"Ru77": "H179 1.80, O119 2.24, 9 Ru at 2.57 to 2.82", "Ru81": "H179 1.75, C174 2.03, 9 Ru at 2.64 to 2.81", "C174": "H178 1.08, C175 1.41, Ru81 2.03", "H179": "Ru81 1.75, Ru76 1.78, Ru77 1.80"}, "bader_charges_e": {"Ru77": 0.23, "Ru81": 0.23, "C174": -0.24, "H179": -0.18}, "work_function_eV": 4.69, "dipole_e_Å": 0.32}], "notes_on_the_results": {"doubts": ["The search moved inhibitors by up to 6.9 Å across the face, and the energies include that. No barrier to those moves was calculated, so the layer may block more than this shows.", "In the reaction's top, 1 of the layer's groups had risen over 1.5 Å from the face. Its energy includes that, but no barrier to it was calculated.", "In the products on the surface, 1 of the layer's groups had risen over 1.5 Å from the face. Its energy includes that, but no barrier to it was calculated."]}}, {"sort": "an attack at a lone pair of the inhibitor's O", "equation": "[CH₃O₃S]* + Ru(tmm)(CO)₃ → [CH₃O₃S]Ru(tmm)(CO)₂* + CO", "outcome": "DFT converged a saddle. On the way in between the inhibitors, the potential found no hump that lay above both its own top of the reaction and a level 1.1 eV under the gas.", "doubts": ["Some of these results are doubtful; see the notes after them."], "values": [{"quantity": "energy of the saddle, from the layer and the gas apart", "eV": {"r²SCAN+rVV10": 1.2, "optB88-vdW": 1.0, "rev-vdW-DF2": 1.27}, "agreement": "The slab's 3 methods with dispersion agree on the sign, and span 0.27 eV, or 22% of r²SCAN+rVV10's value."}, {"quantity": "barrier, from the bound precursor to the saddle", "eV": {"r²SCAN+rVV10": 1.61, "optB88-vdW": 1.52, "rev-vdW-DF2": 1.6}, "agreement": "The slab's 3 methods with dispersion span 0.09 eV, or 6% of r²SCAN+rVV10's value."}, {"quantity": "reaction energy with all the products on the surface, from the layer and the gas apart", "eV": {"r²SCAN+rVV10": 0.36, "optB88-vdW": 0.0, "rev-vdW-DF2": 0.17}, "agreement": "The slab's 3 methods with dispersion span 0.36 eV, or 100% of r²SCAN+rVV10's value."}, {"quantity": "reaction energy with its last product in the gas, from the layer and the gas apart", "eV": {"r²SCAN+rVV10": 0.48, "optB88-vdW": 0.15, "rev-vdW-DF2": 0.27}, "agreement": "The slab's 3 methods with dispersion agree on the sign, and span 0.33 eV, or 69% of r²SCAN+rVV10's value."}], "states": [{"state": "the reaction's top", "energy_eV": 1.2, "lengths_Å": {"Ru173–O153": 2.76, "Ru173–C184": 2.61}, "height_of_its_Ru_above_the_undisturbed_layer's_highest_heavy_atom_Å": 2.8, "bonded_neighbours_Å": {"O153": "S150 1.48", "Ru173": "C188 1.87, C186 1.88, C175 2.08, C177 2.13, C176 2.27, C174 2.33", "C184": "O185 1.14"}, "bader_charges_e": {"O153": -1.4, "Ru173": 0.91, "C184": 1.1}, "work_function_eV": 3.13, "dipole_e_Å": 1.67}, {"state": "the products on the surface", "energy_eV": 0.36, "lengths_Å": {"Ru173–O153": 2.2, "Ru173–C184": 4.83}, "height_of_its_Ru_above_the_undisturbed_layer's_highest_heavy_atom_Å": 3.5, "bonded_neighbours_Å": {"O153": "S150 1.49, Ru173 2.20", "Ru173": "C188 1.87, C186 1.87, C175 2.07, C177 2.16, C176 2.26, C174 2.26, O153 2.20", "C184": "O185 1.13"}, "bader_charges_e": {"O153": -1.39, "Ru173": 0.96, "C184": 1.21}, "work_function_eV": 4.05, "dipole_e_Å": 0.87}, {"state": "the surface without what leaves", "energy_eV": 0.48, "lengths_Å": {"Ru173–O153": 2.21}, "height_of_its_Ru_above_the_undisturbed_layer's_highest_heavy_atom_Å": 3.3, "bonded_neighbours_Å": {"O153": "S150 1.50, Ru173 2.21", "Ru173": "C188 1.86, C186 1.88, C175 2.07, C177 2.16, C176 2.25, C174 2.27, O153 2.21"}, "bader_charges_e": {"O153": -1.38, "Ru173": 0.96}, "work_function_eV": 3.83, "dipole_e_Å": 1.06}], "positions_Å": {"the reaction's top": "S150 5.19 -1.78 16.27; O153 5.91 -2.91 16.91; Ru173 5.67 -3.31 19.63; C174 7.52 -4.29 20.65; C175 6.29 -4.98 20.70; C176 5.80 -5.57 19.49; C177 5.26 -4.32 21.47; H178 7.86 -3.75 21.53; H179 8.28 -4.62 19.96; H180 4.84 -6.05 19.50; H181 6.52 -5.95 18.78; H182 4.27 -4.76 21.52; H183 5.57 -3.76 22.35; C184 7.90 -2.15 18.96; O185 8.57 -1.45 19.56; C186 5.60 -1.60 20.42; O187 5.49 -0.62 21.01; C188 3.86 -3.26 19.17; O189 2.71 -3.39 19.12"}, "notes_on_the_results": {"doubts": ["Its saddle wasn't followed down to the reactants and the products.", "Its product has a RuC₇H₉SO₅ with no bond to the face or the layer. Whether that would stay wasn't calculated."]}}], "rates": {"celsius": [150, 250, 350], "gas_pressure_Pa": 10, "log10_collisions_with_a_site_per_second": [4.2, 4.2, 4.1], "the_whole_molecule": {"vibrations": "estimated", "entropy_of_adsorption_J_per_mol_K_at_250_C_and_1_bar": -184, "desorption": {"log10_rate_constant_per_second": {"r²SCAN+rVV10": ["at once", "at once", "at once"], "rev-vdW-DF2": ["at once", "at once", "at once"], "optB88-vdW": [12.7, "at once", "at once"]}}, "log10_share_of_sites_taken_if_it_did_not_react": {"r²SCAN+rVV10": [-9.8, -10.5, -11.0], "rev-vdW-DF2": [-10.8, -11.3, -11.7], "optB88-vdW": [-8.4, -9.4, -10.1], "spread": [2.4, 1.9, 1.6]}}, "reactions": [{"equation": "Ru(tmm)(CO)₃ → Ru(tmm)(CO)₂* + CO*"}, {"equation": "Ru(tmm)(CO)₃ → C₇H₅O₃Ru* + H*, by C–H scission", "note": "By r²SCAN+rVV10 at 150 °C its H could return within a second, so its rate holds only if that H is carried off.", "vibrations": "estimated", "over_its_transition_state_from_the_bound_molecule": {"log10_prefactor_per_second_at_250_C": 11.3, "log10_rate_constant_per_second": {"r²SCAN+rVV10": [-20.7, -14.6, -10.4], "rev-vdW-DF2": [-17.9, -12.3, -8.5], "optB88-vdW": [-18.1, -12.5, -8.7], "spread": [2.8, 2.3, 1.9]}}, "log10_rate_per_site_per_second_if_it_were_the_only_reaction": {"r²SCAN+rVV10": [-30.5, -25.1, -21.4], "rev-vdW-DF2": [-28.7, -23.7, -20.2], "optB88-vdW": [-26.6, -22.0, -18.8], "spread": [3.9, 3.1, 2.6]}}, {"equation": "[CH₃O₃S]* + Ru(tmm)(CO)₃ → [CH₃O₃S]Ru(tmm)(CO)₂* + CO, where the inhibitor's group is in square brackets", "vibrations": "estimated", "over_its_transition_state_from_the_bound_molecule": {"log10_prefactor_per_second_at_250_C": 12.7, "arrhenius_activation_energy_eV_at_250_C": {"r²SCAN+rVV10": 1.5, "rev-vdW-DF2": 1.49, "optB88-vdW": 1.42}, "log10_rate_constant_per_second": {"r²SCAN+rVV10": [-5.2, -1.8, 0.6], "rev-vdW-DF2": [-5.1, -1.7, 0.6], "optB88-vdW": [-4.2, -1.0, 1.2], "spread": [1.0, 0.8, 0.6]}}, "log10_reverse_rate_constant_per_second": {"r²SCAN+rVV10": [1.8, 3.7, 5.0], "rev-vdW-DF2": [-1.4, 1.0, 2.7], "optB88-vdW": [-0.2, 2.1, 3.6], "spread": [3.2, 2.7, 2.3]}, "desorption_of_its_by_product": "at once", "log10_chance_that_a_colliding_molecule_reacts_before_it_leaves": {"r²SCAN+rVV10": [-19.2, -16.5, -14.6], "rev-vdW-DF2": [-20.1, -17.2, -15.2], "optB88-vdW": [-16.9, -14.6, -13.0], "spread": [3.2, 2.6, 2.2]}, "log10_rate_per_site_per_second_if_it_were_the_only_reaction": {"r²SCAN+rVV10": [-14.9, -12.3, -10.5], "rev-vdW-DF2": [-15.9, -13.0, -11.1], "optB88-vdW": [-12.6, -10.4, -8.9], "spread": [3.3, 2.6, 2.2]}}]}}, "on_the_layer_with_one_molecule_missing": {"the_layer_alone": {"room_above_the_roomiest_site_Å": 3.1, "work_function_eV": 1.89, "dipole_e_Å": 2.75}, "binding": {"value": {"quantity": "adsorption energy of the whole precursor, which is negative where it binds", "eV": {"r²SCAN+rVV10": -0.66, "optB88-vdW": -0.79, "rev-vdW-DF2": -0.55}, "agreement": "The slab's 3 methods with dispersion agree on the sign, and span 0.24 eV, or 36% of r²SCAN+rVV10's value."}, "held_by": "no bond or hydrogen bond, going by distances", "shortest_distances_Å": {"its H to an inhibitor's H": 2.07}, "height_of_its_Ru_above_the_undisturbed_layer's_highest_heavy_atom_Å": 2.7, "bader_charge_of_the_bound_molecule_e": 0.0}, "reactions": [{"sort": "scission of its Ru–CO bond", "equation": "Ru(tmm)(CO)₃ → Ru(tmm)(CO)₂* + CO*"}, {"sort": "scission of one of its C–H bonds", "equation": "Ru(tmm)(CO)₃ → C₇H₅O₃Ru* + H*, by C–H scission"}, {"sort": "an attack at a lone pair of the inhibitor's O", "equation": "[CH₃O₃S]* + Ru(tmm)(CO)₃ → [CH₃O₃S]Ru(tmm)(CO)₂* + CO", "outcome": "DFT converged a saddle, which in the learned potential leads from the whole precursor to the products. On the way in between the inhibitors, the potential found no hump that lay above both its own top of the reaction and a level 1.1 eV under the gas.", "values": [{"quantity": "energy of the saddle, from the layer and the gas apart", "eV": {"r²SCAN+rVV10": 0.9, "optB88-vdW": 0.59, "rev-vdW-DF2": 0.95}, "agreement": "The slab's 3 methods with dispersion agree on the sign, and span 0.36 eV, or 40% of r²SCAN+rVV10's value."}, {"quantity": "barrier, from the bound precursor to the saddle", "eV": {"r²SCAN+rVV10": 1.56, "optB88-vdW": 1.38, "rev-vdW-DF2": 1.5}, "agreement": "The slab's 3 methods with dispersion span 0.18 eV, or 12% of r²SCAN+rVV10's value."}, {"quantity": "reaction energy with all the products on the surface, from the layer and the gas apart", "eV": {"r²SCAN+rVV10": 0.34, "optB88-vdW": 0.05, "rev-vdW-DF2": 0.41}, "agreement": "The slab's 3 methods with dispersion agree on the sign, and span 0.36 eV, or 106% of r²SCAN+rVV10's value."}, {"quantity": "reaction energy with its last product in the gas, from the layer and the gas apart", "eV": {"r²SCAN+rVV10": 0.74, "optB88-vdW": 0.51, "rev-vdW-DF2": 0.77}, "agreement": "The slab's 3 methods with dispersion agree on the sign, and span 0.26 eV, or 35% of r²SCAN+rVV10's value."}], "states": [{"state": "the reaction's top", "energy_eV": 0.9, "lengths_Å": {"Ru165–O104": 2.73, "Ru165–C176": 2.84}, "height_of_its_Ru_above_the_undisturbed_layer's_highest_heavy_atom_Å": 2.3, "bonded_neighbours_Å": {"O104": "S102 1.46", "Ru165": "C178 1.87, C180 1.88, C167 2.07, C169 2.13, C168 2.27, C166 2.27", "C176": "O177 1.13"}, "bader_charges_e": {"O104": -1.41, "Ru165": 0.91, "C176": 1.17}, "work_function_eV": 2.75, "dipole_e_Å": 2.0}, {"state": "the products on the surface", "energy_eV": 0.34, "lengths_Å": {"Ru165–O104": 2.24, "Ru165–C176": 4.64}, "height_of_its_Ru_above_the_undisturbed_layer's_highest_heavy_atom_Å": 2.0, "bonded_neighbours_Å": {"O104": "S102 1.48, Ru165 2.24", "Ru165": "C178 1.87, C180 1.87, C167 2.07, C169 2.16, C166 2.26, C168 2.27, O104 2.24", "C176": "O177 1.13"}, "bader_charges_e": {"O104": -1.39, "Ru165": 0.95, "C176": 1.2}, "work_function_eV": 2.96, "dipole_e_Å": 1.82}, {"state": "the surface without what leaves", "energy_eV": 0.74, "lengths_Å": {"Ru165–O104": 2.21}, "height_of_its_Ru_above_the_undisturbed_layer's_highest_heavy_atom_Å": 2.0, "bonded_neighbours_Å": {"O104": "S102 1.48, Ru165 2.21", "Ru165": "C180 1.86, C178 1.88, C167 2.07, C169 2.16, C168 2.25, C166 2.27, O104 2.21"}, "bader_charges_e": {"O104": -1.39, "Ru165": 0.96}, "work_function_eV": 2.92, "dipole_e_Å": 1.85}], "positions_Å": {"the reaction's top": "S102 1.36 7.37 15.23; O104 1.45 7.90 16.59; Ru165 0.04 8.29 18.89; C166 0.65 10.30 19.75; C167 1.20 9.15 20.38; C168 2.18 8.40 19.66; C169 0.21 8.32 21.02; H170 -0.16 10.83 20.25; H171 1.27 10.88 19.08; H172 2.54 7.47 20.08; H173 2.84 8.91 18.97; H174 0.52 7.37 21.45; H175 -0.62 8.80 21.52; C176 -0.58 9.92 16.65; O177 -1.50 10.20 16.05; C178 -1.81 8.56 18.88; O179 -2.94 8.72 19.03; C180 -0.01 6.42 18.69; O181 -0.04 5.27 18.71"}}], "rates": {"celsius": [150, 250, 350], "gas_pressure_Pa": 10, "log10_collisions_with_a_site_per_second": [4.2, 4.2, 4.1], "the_whole_molecule": {"vibrations": "estimated", "entropy_of_adsorption_J_per_mol_K_at_250_C_and_1_bar": -184, "desorption": {"log10_prefactor_per_second_at_250_C": 17.6, "arrhenius_activation_energy_eV_at_250_C": {"r²SCAN+rVV10": 0.55, "optB88-vdW": 0.68}, "log10_rate_constant_per_second": {"r²SCAN+rVV10": [11.0, 12.3, "at once"], "rev-vdW-DF2": [12.3, "at once", "at once"], "optB88-vdW": [9.5, 11.0, 12.1], "spread": [2.8, null, null]}}, "log10_share_of_sites_taken_if_it_did_not_react": {"r²SCAN+rVV10": [-6.8, -8.1, -9.0], "rev-vdW-DF2": [-8.1, -9.2, -9.9], "optB88-vdW": [-5.3, -6.9, -7.9], "spread": [2.8, 2.3, 2.0]}}, "reactions": [{"equation": "Ru(tmm)(CO)₃ → Ru(tmm)(CO)₂* + CO*"}, {"equation": "Ru(tmm)(CO)₃ → C₇H₅O₃Ru* + H*, by C–H scission"}, {"equation": "[CH₃O₃S]* + Ru(tmm)(CO)₃ → [CH₃O₃S]Ru(tmm)(CO)₂* + CO, where the inhibitor's group is in square brackets", "vibrations": "estimated", "over_its_transition_state_from_the_bound_molecule": {"log10_prefactor_per_second_at_250_C": 13.3, "arrhenius_activation_energy_eV_at_250_C": {"r²SCAN+rVV10": 1.44, "rev-vdW-DF2": 1.38, "optB88-vdW": 1.26}, "log10_rate_constant_per_second": {"r²SCAN+rVV10": [-3.8, -0.6, 1.7], "rev-vdW-DF2": [-3.2, 0.0, 2.1], "optB88-vdW": [-1.7, 1.2, 3.1], "spread": [2.1, 1.8, 1.4]}}, "log10_reverse_rate_constant_per_second": {"r²SCAN+rVV10": [6.0, 7.2, 8.1], "rev-vdW-DF2": [6.2, 7.4, 8.2], "optB88-vdW": [6.3, 7.4, 8.3], "spread": [0.3, 0.2, 0.2]}, "desorption_of_its_by_product": {"log10_prefactor_per_second_at_250_C": 14.9, "arrhenius_activation_energy_eV_at_250_C": {"r²SCAN+rVV10": 0.31, "rev-vdW-DF2": 0.26, "optB88-vdW": 0.36}, "log10_rate_constant_per_second": {"r²SCAN+rVV10": [11.2, 11.9, 12.4], "rev-vdW-DF2": [11.8, 12.4, 12.8], "optB88-vdW": [10.6, 11.4, 12.0], "spread": [1.2, 1.0, 0.8]}}, "log10_chance_that_a_colliding_molecule_reacts_before_it_leaves": {"r²SCAN+rVV10": [-14.9, -12.9, -11.4], "rev-vdW-DF2": [-15.5, -13.4, -11.9], "optB88-vdW": [-11.2, -9.9, -8.9], "spread": [4.3, 3.5, 3.0]}, "log10_rate_per_site_per_second_if_it_were_the_only_reaction": {"r²SCAN+rVV10": [-10.6, -8.7, -7.3], "rev-vdW-DF2": [-11.3, -9.2, -7.7], "optB88-vdW": [-6.9, -5.7, -4.8], "spread": [4.4, 3.5, 2.9]}}]}}, "run_times": ["annealing of the layer with the learned potential PET-MAD and D3(BJ), 2 runs (164 to 172 atoms): 350 to 351 s each on 16 vCPUs (Intel Xeon).", "search for the precursor's poses on the layer with the learned potential PET-MAD and D3(BJ), 2 runs (181 to 189 atoms): 817 to 921 s each on 16 vCPUs (AMD EPYC).", "search for the precursor's reaction in the layer with the learned potential PET-MAD and D3(BJ), 7 runs (181 to 189 atoms): 1,337 to 3,477 s each on 16 vCPUs (AMD EPYC, Intel Xeon).", "r²SCAN+rVV10 relaxation of a molecule in the DFT code, with the learned potential PET-MAD choosing the steps, 2 runs (2 to 17 atoms): 14 to 42 s each on 8 vCPUs (AMD EPYC).", "r²SCAN+rVV10 single point of a molecule in the DFT code, with a search for lower electronic states, 2 runs (2 to 17 atoms): 18 to 45 s each on 8 vCPUs (AMD EPYC).", "r²SCAN+rVV10 relaxation, with the learned potential PET-MAD choosing the steps, 15 runs (164 to 189 atoms): 135 to 2,167 s each on 16 vCPUs (AMD EPYC, Intel Xeon).", "anneals by molecular dynamics, and relaxations with a learned potential, and not DFT, 8 runs (181 to 189 atoms): 83 to 206 s each on one shared H100.", "a run of the DFT code that needed more memory, 16 runs (179 to 189 atoms): 744 to 5,330 s each on 16 vCPUs (AMD EPYC, Intel Xeon).", "r²SCAN+rVV10 single point, with a search for lower electronic states, 10 runs (179 to 189 atoms): 1,456 to 4,393 s each on 32 vCPUs (AMD EPYC, Intel Xeon).", "r²SCAN+rVV10 single point, with a search for lower electronic states, 6 runs (164 to 189 atoms): 2,114 to 8,055 s each on 16 vCPUs (AMD EPYC, Intel Xeon).", "r²SCAN+rVV10 held relaxation, with the learned potential PET-MAD choosing the steps, 2 runs (181 to 189 atoms): 979 to 1,107 s each on 16 vCPUs (AMD EPYC).", "r²SCAN+rVV10 search for a saddle in the DFT code, with the learned potential PET-MAD choosing the steps, 6 runs (181 to 189 atoms): 627 to 7,643 s each on 16 vCPUs (AMD EPYC, Intel Xeon).", "rev-vdW-DF2 single point, with a search for lower electronic states, 13 runs (164 to 189 atoms): 954 to 3,967 s each on 16 vCPUs (AMD EPYC, Intel Xeon).", "optB88-vdW single point, with a search for lower electronic states, 13 runs (164 to 189 atoms): 989 to 10,535 s each on 16 vCPUs (AMD EPYC, Intel Xeon).", "rev-vdW-DF2 single point of a molecule in the DFT code, with a search for lower electronic states, 2 runs (2 to 17 atoms): 12 to 36 s each on 8 vCPUs (AMD EPYC).", "optB88-vdW single point of a molecule in the DFT code, with a search for lower electronic states, 2 runs (2 to 17 atoms): 10 to 38 s each on 8 vCPUs (AMD EPYC).", "rev-vdW-DF2 single point, with a search for lower electronic states, 3 runs (181 to 189 atoms): 472 to 1,575 s each on 32 vCPUs (AMD EPYC, Intel Xeon).", "optB88-vdW single point, with a search for lower electronic states, 3 runs (181 to 189 atoms): 447 to 1,495 s each on 32 vCPUs (Intel Xeon)."]}